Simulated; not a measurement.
{"formula": "Mg2MnPd4Sb", "space_group": "R-3m", "property": "magnetic ground state among collinear orders", "method": {"name": "r²SCAN", "program": "dft", "known_error": "On metals of V to Ni other than oxides and halides in our tests, it told rightly whether a magnet has a net moment or is an antiferromagnet in 82 of 96, made strong magnets' net moments 14% too large on average, and gave moments to 13 of 22 that have no magnetic order. Its competing phases and elements may have used any of our builds. Put on one zero, their energies agreed within 0.13 meV per atom in nine of ten, but about one magnetic run in fifty ended in another state."}, "notes": ["The moments are spins alone, and a site's is that within a sphere whose radius is about 0.4 of its atom's shortest bond.", "A label such as Pd1 counts that element's sites, in the structure's order.", "The values with spin–orbit coupling rest on a further run, with no atom moved and the spins started along c. All the others leave it out.", "Plain r²SCAN's moments in the antiferromagnetic metals that we tested were about right where the measured ones are large, but 1 to 2 μB too high where those are about 2 μB or less. Plain r²SCAN also gives moments, small or large, to many metals that have no magnetic order."], "caution": "Some of these results are doubtful; see the notes after them.", "structure": {"cell": {"a": 4.497, "c": 22.213}, "sites": [["Mg", "6c", 0, 0, 0.2531], ["Mn", "3a", 0, 0, 0], ["Pd", "6c", 0, 0, 0.1226], ["Pd", "6c", 0, 0, 0.3735], ["Sb", "3b", 0, 0, 0.5]], "relaxed_in": "r²SCAN", "starting_structure": "a calculated one from the Alexandria database"}, "values": {"magnetic_order": "antiferromagnetic", "kind_of_order_is_decided_in_this_method": true, "net_moment_μB_per_formula_unit": 0.0, "site_moments_μB": {"Mn": [4.25, -4.25], "Pd1": [0.05, -0.05], "Pd2": [0.12, -0.12]}, "with_spin_orbit": {"sizes_of_spin_moments_μB": {"Mn": 4.25}}, "without_it_on_the_same_k_points": {"sizes_of_spin_moments_μB": {"Mn": 4.25}}, "list_of_orders": [{"order": "the ground state's order (spins opposed in none of the Mn–Mn pairs at 4.50 Å and all at 7.83 Å)", "energy_meV_per_magnetic_atom": -6.6}, {"order": "parallel spins", "energy_meV_per_magnetic_atom": 0}, {"order": "spins opposed in 2/3 of the Mn–Mn pairs at 4.50 Å and 1/3 at 7.83 Å", "energy_meV_per_magnetic_atom": 0.3}, {"order": "spins opposed in 2/3 of the Mn–Mn pairs at 4.50 Å and 2/3 at 7.83 Å", "energy_meV_per_magnetic_atom": 3.0}]}, "ground_state": {"method": "r²SCAN", "program": "dft", "energy_above_hull_meV_per_atom": 35}, "notes_on_the_results": {"notes": ["By their coarse meshes of k-points, the list's energies can be several meV off.", "Spins are parallel out to 7.79 Å, and opposed in all of the Mn–Mn pairs at 7.85 Å and in none at 8.99 Å. The spins form alternating (001) layers, 7.4 Å apart.", "This is the lowest state found from four collinear starts. The list's distances and energies, per Mn, are from rougher runs with fewer k-points, on the structure relaxed from parallel spins. With the two compared states relaxed and with the full k-points, this state lies 8.4 meV per Mn below parallel spins."]}}